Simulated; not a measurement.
{"material": "Ce(001) on B-ended TaB₂(0001) (aluminium diboride structure)", "family": "metal films on ceramics with which they would react", "design": {"metal": "Ce(001)", "substrate": "TaB2(0001):B"}, "method": "The DFT code. r²SCAN+rVV10 with PAW at 450 eV, with spin where the film is Fe, Co, Ni or Cr. A film of four planes (six for Ga, Sb and Bi) is strained to share a cell with the ceramic's slab, usually of up to 140 atoms. PET-MAD picks the best of 16 placings, and DFT relaxes the ceramic's upper half and the film's two nearest planes, with the rest of the film rigid. Barriers use the bulk's HSE06 band edges. Each material's crystal, surface energy and band edges were calculated once beforehand, and aren't among a design's timed runs.", "check_against_measurements": {"summary": "This method failed its check. On 45 pairs that would react, changes in the work of adhesion were 1.3 J/m² from those of liquid drops, mostly read at second hand, where 0.45 was allowed and predicting none gives 0.94. Under half of the large changes had the right sign. The drops' works were divided by 0.78, for temperature. A real drop lies on the products of its reaction, while this film lies on the unreacted crystal. The angle was not scored, and the height and any barrier are unchecked.", "properties": {}}, "no_result": "A structure did not settle.", "run_times": ["search of a film's placings with PET-MAD (170 atoms): 165 s on 16 vCPUs (AMD EPYC).", "r²SCAN+rVV10 relaxation of a slab, 8 runs (44 to 170 atoms): 4,886 to 7,305 s each on 16 vCPUs (AMD EPYC, Intel Xeon).", "r²SCAN+rVV10 relaxation of a slab (126 atoms): 88 s on 16 vCPUs (AMD EPYC)."]}